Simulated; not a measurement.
{"formula": "La2(CN2)NCl", "space_group": "Cmmm", "property": "phonon spectrum", "method": {"name": "harmonic phonons by finite displacements in r²SCAN", "program": "The DFT code for the forces and phonopy 4.13 for the interpolation, with our own scripts for the force constants and sums", "known_error": "In our tests of r²SCAN on insulators without moments, the highest optical frequency at Γ, without any longitudinal shift, was typically 1.3% from the measured one (91 crystals) and the entropy at 298 K 1.2% (62), with nine in ten within about 6 and 4%, but one soft polar mode was 30% too low."}, "notes": ["The force constants are from frozen waves at 6 distinct wavevectors, on a superlattice that is at least 7 Å across.", "The LO–TO splitting is from Born charges and ε∞ found by perturbation theory with r²SCAN.", "The optical frequencies at Γ are without the shift of the longitudinal modes.", "The sums over the modes are given whether or not the crystal survives to each temperature, and leave out anharmonicity and thermal expansion.", "An instability between the calculated wavevectors could be missed, as could a weak one to a uniform strain.", "The Debye temperature is that of a Debye spectrum with the same mean frequency, and can lie far from the usual one, which rests on the sound waves.", "The dispersion's lines are in the reciprocal axes of the conventional cell, and run from Γ up to the wave that doubles the primitive cell. A point with * is interpolated, which is least sure for the lowest branches, and can make a real mode imaginary. At ζ = 0 the longitudinal modes have their shift for that direction. On a superlattice under 10 Å across, a low mode with * can be off by half or more, as one was in our test of HfVGe. Here the interpolation may well make the lowest modes too soft.", "Wavevectors q are in the reciprocal axes of the conventional cell. After ≡ comes the shortest equivalent one.", "The remaining notes are on the crystal's structure and ground state.", "The gap in r²SCAN is typically 20 to 30% too narrow, by our tests."], "caution": "Some of these results are doubtful; see the notes after them.", "structure": {"cell": {"a": 9.632, "b": 13.447, "c": 3.945}, "sites": [["La", "4g", 0.2116, 0, 0], ["La", "4j", 0, 0.3619, 0.5], ["C", "4e", 0.25, 0.25, 0], ["N", "4h", 0.3441, 0, 0.5], ["N", "8p", 0.1729, 0.3225, 0], ["Cl", "4j", 0, 0.1227, 0.5]], "relaxed_in": "r²SCAN", "starting_structure": "a measured one from the Crystallography Open Database"}, "values": {"has_imaginary_modes": false, "highest_frequency_cm-1": 2171, "optical_frequencies_at_gamma_cm-1": [66, 66, 70, 80, 95, 104, 118, 121, 124, 130, 150, 169, 170, 196, 201, 201, 237, 238, 240, 244, 244, 246, 251, 277, 293, 336, 349, 397, 451, 476, 552, 642, 642, 652, 655, 1321, 1323, 2060, 2091], "highest_longitudinal_frequency_at_gamma_cm-1": 2165, "frequencies_at_zone_boundary_cm-1": {"q = (1/2, 1/2, 0)": [26, 47, 58, 66, 70, 79, 86, 92, 104, 104, 117, 124, 128, 132, 161, 185, 192, 197, 214, 222, 231, 244, 244, 267, 274, 277, 277, 282, 332, 349, 396, 477, 541, 546, 642, 642, 655, 659, 1322, 1322, 2077, 2130], "q = (1, 0, 0) ≡ (0, 1, 0)": [33, 46, 62, 65, 66, 80, 89, 99, 107, 108, 114, 122, 124, 136, 147, 177, 194, 199, 202, 219, 223, 245, 247, 263, 273, 280, 290, 296, 327, 351, 389, 471, 544, 557, 642, 642, 650, 664, 1321, 1324, 2042, 2171], "q = (1, 0, 1/2)": [83, 91, 96, 98, 101, 114, 118, 120, 120, 125, 126, 130, 134, 175, 184, 190, 194, 199, 204, 221, 222, 231, 232, 236, 249, 260, 273, 318, 321, 390, 488, 498, 504, 521, 647, 650, 653, 654, 1321, 1322, 2040, 2060], "q = (0, 0, 1/2)": [83, 92, 98, 108, 115, 120, 121, 123, 123, 123, 127, 129, 148, 149, 183, 188, 191, 195, 209, 212, 223, 225, 236, 244, 250, 266, 275, 279, 326, 385, 489, 492, 502, 536, 647, 652, 652, 652, 1321, 1322, 2046, 2052], "q = (1/2, 1/2, 1/2)": [86, 96, 97, 101, 110, 113, 117, 119, 120, 123, 126, 137, 138, 168, 176, 189, 191, 196, 211, 218, 222, 225, 229, 235, 259, 264, 264, 303, 326, 389, 494, 495, 500, 526, 650, 650, 652, 652, 1322, 1322, 2049, 2051]}, "dispersion_cm-1": {"(ζ, 0, 0)": {"ζ = 0": [0, 0, 0, 66, 66, 70, 80, 95, 104, 118, 121, 130, 142, 150, 170, 170, 196, 201, 222, 237, 238, 244, 244, 246, 251, 251, 277, 293, 336, 349, 397, 476, 540, 552, 641, 642, 655, 658, 1321, 1323, 2091, 2105], "ζ = 1/2*": [26, 50, 60, 66, 68, 76, 80, 92, 103, 105, 116, 126, 127, 141, 159, 186, 187, 199, 215, 231, 232, 236, 244, 265, 272, 273, 278, 281, 332, 350, 393, 504, 515, 553, 642, 642, 653, 661, 1320, 1323, 2071, 2133], "ζ = 1": [33, 46, 62, 65, 66, 80, 89, 99, 107, 108, 114, 122, 124, 136, 147, 177, 194, 199, 202, 219, 223, 245, 247, 263, 273, 280, 290, 296, 327, 351, 389, 471, 544, 557, 642, 642, 650, 664, 1321, 1324, 2042, 2171]}, "(0, ζ, 0)": {"ζ = 0": [0, 0, 0, 66, 66, 70, 80, 95, 104, 118, 124, 126, 130, 157, 169, 170, 196, 201, 201, 237, 240, 242, 244, 244, 251, 277, 293, 297, 336, 349, 397, 451, 549, 552, 641, 642, 652, 659, 1321, 1323, 2060, 2165], "ζ = 1/2*": [19, 22, 59, 64, 66, 69, 79, 92, 106, 114, 117, 123, 139, 144, 152, 186, 189, 198, 200, 227, 230, 244, 245, 255, 269, 275, 290, 298, 332, 350, 392, 462, 545, 555, 642, 642, 651, 662, 1321, 1324, 2051, 2168], "ζ = 1": [33, 46, 62, 65, 66, 80, 89, 99, 107, 108, 114, 122, 124, 136, 147, 177, 194, 199, 202, 219, 223, 245, 247, 263, 273, 280, 290, 296, 327, 351, 389, 471, 544, 557, 642, 642, 650, 664, 1321, 1324, 2042, 2171]}, "(0, 0, ζ)": {"ζ = 0": [0, 0, 0, 66, 66, 70, 95, 97, 118, 120, 121, 124, 130, 150, 169, 170, 196, 201, 201, 237, 238, 240, 244, 246, 251, 268, 277, 293, 336, 397, 451, 476, 506, 552, 642, 650, 652, 655, 1321, 1323, 2060, 2091], "ζ = 1/4*": [46, 50, 85, 95, 99, 110, 111, 116, 116, 124, 129, 133, 140, 154, 166, 172, 190, 196, 204, 219, 224, 229, 236, 244, 270, 273, 276, 281, 380, 391, 432, 489, 513, 531, 645, 651, 652, 653, 1321, 1322, 2052, 2070], "ζ = 1/2": [83, 92, 98, 108, 115, 120, 121, 123, 123, 123, 127, 129, 148, 149, 183, 188, 191, 195, 209, 212, 223, 225, 236, 244, 250, 266, 275, 279, 326, 385, 489, 492, 502, 536, 647, 652, 652, 652, 1321, 1322, 2046, 2052]}}, "density_of_states": {"bin_width_cm-1": 200, "percent_of_modes": [43, 29, 9, 10, 0, 0, 5, 0, 0, 0, 5]}, "mean_frequency_cm-1": 399, "mean_frequency_by_element_cm-1": {"La": 133, "C": 851, "N": 516, "Cl": 128}, "debye_temperature_of_the_mean_frequency_K": 766, "widest_gap_cm-1": 716, "branch_groups": [{"branches": 34, "range_cm-1": [0, 557], "kinetic_energy_percent": {"N": 41, "La": 35, "Cl": 18}}, {"branches": 4, "range_cm-1": [641, 664], "kinetic_energy_percent": {"C": 65, "N": 35}}, {"branches": 2, "range_cm-1": [1320, 1324], "kinetic_energy_percent": {"N": 100}}, {"branches": 2, "range_cm-1": [2040, 2171], "kinetic_energy_percent": {"C": 71, "N": 29}}], "zero_point_energy_meV_per_atom": 74.3, "vibrational_free_energy_meV_per_atom": {"50 K": 74, "100 K": 71, "200 K": 58, "298 K": 37, "600 K": -64, "1000 K": -252}, "vibrational_entropy_J_per_K_mol_atoms": {"50 K": 2.3, "100 K": 7.6, "200 K": 17.2, "298 K": 24.4, "600 K": 39.0, "1000 K": 50.8}, "isochoric_heat_capacity_J_per_K_mol_atoms": {"50 K": 4.8, "100 K": 10.8, "200 K": 16.6, "298 K": 19.3, "600 K": 22.3, "1000 K": 23.7}, "isochoric_specific_heat_at_298_K_J_per_g_K": 0.367, "mean_on_site_force_constant_N_per_m": {"La": 182, "C": 865, "N": 377, "Cl": 38}, "rms_displacement_along_one_axis_at_298_K_Å": null, "rms_displacement_along_one_axis_at_0_K_Å": null, "rms_displacement_by_axis_at_298_K_Å": null}, "ground_state": {"method": "r²SCAN", "program": "dft", "energy_above_hull_meV_per_atom": 0, "magnetic_order": "none"}, "notes_on_the_results": {"notes": ["No mode is imaginary at the wavevectors that were calculated. Between them the interpolation dips to 5i cm⁻¹ in a few modes, which is probably its own error. Calculated directly at q = (0, 1/4, 0), where it gave 5i, the lowest mode is 11 cm⁻¹.", "The zone's boundary is listed only where a wave doubles the cell. The softest mode there has 85% of its kinetic energy on La and 10% on N, and moves the atoms mostly along c. La moves furthest.", "The displacements are unsettled and may be far off, and the sums at 50 to 200 K are less sure than the rest, since they rest on the longest waves, which the interpolation makes too soft."]}, "run_times": {"this_property": ["r²SCAN single point, 2 runs (14 atoms): 15 s (96 k-points) and 25 s (192 k-points) on 4 vCPUs (AMD EPYC).", "r²SCAN single point, 71 runs: from 7 s (14 atoms, 96 k-points) to 2.9 min (112 atoms, 24 k-points) on 16 vCPUs (AMD EPYC), summing to 40 min.", "r²SCAN DFPT permittivity and Born charges with their ground state (14 atoms, 72 k-points, further k-points of its own for the field's response): 18 s on 16 vCPUs (AMD EPYC).", "phonopy, phonon spectrum and thermal properties from given force constants (14 atoms): 6 s on 4 vCPUs (Intel Xeon).", "phonopy, phonon density of states from given force constants (14 atoms): 2 s on 4 vCPUs (Intel Xeon).", "phonopy, phonon dispersion from given force constants (14 atoms): 2 s on 4 vCPUs (Intel Xeon).", "Together these used 11 vCPU-hours."]}}